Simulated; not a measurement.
{"formula": "TbPdSb2", "space_group": "P4/nmm", "property": "Bader charges", "method": {"name": "r²SCAN, with Bader's analysis of the density", "program": "our DFT code", "known_error": "In our tests on ten compounds of lanthanides with 4f in the core, our DFT code's charge on the lanthanide was 0.03 to 0.08 e higher than VASP's, and no other element's differed by more."}, "notes": ["Sites are numbered by element in the order of the structure's list, and are given only where an element's atoms differ by 0.05 e or more.", "A Bader charge is not an oxidation state: in a salt it's usually smaller, and in an alloy it also counts how the atoms share the space.", "Our own script averages the atoms' charges, and gives any maximum of the density on a bond between two like atoms of a non-metal or metalloid to those atoms.", "Electrons between the atoms, as in an electride, count as an atom's unless the density has a maximum there.", "The values leave out spin–orbit coupling.", "The remaining notes are on the crystal's structure and ground state.", "Tb is calculated as trivalent, with its 4f electrons held in the core, so their moment and levels are left out. Its PAW file is pslibrary's, regenerated with an added f projector that was set by agreement with VASP.", "The ground state's values with spin–orbit coupling are our DFT code's without it, plus the changes that VASP finds in r²SCAN, since our DFT code can't add it with our PAW files that hold 4f electrons in the core."], "structure": {"origin_choice": 2, "cell": {"a": 4.423, "c": 9.61}, "sites": [["Tb", "2c", 0.25, 0.25, 0.2481], ["Pd", "2a", 0.75, 0.25, 0], ["Sb", "2b", 0.75, 0.25, 0.5], ["Sb", "2c", 0.25, 0.25, 0.8401]], "relaxed_in": "r²SCAN", "starting_structure": "a calculated one from the Materials Project"}, "values": {"mean_charges_e": {"Tb": 1.6, "Pd": -0.63, "Sb": -0.49}, "charges_of_unlike_sites_e": {"Sb1": -0.6, "Sb2": -0.37}, "mean_basin_volumes_Å3": {"Tb": 17.7, "Pd": 19.3, "Sb": 28.5}}, "ground_state": {"method": "r²SCAN", "program": "our DFT code", "energy_above_hull_meV_per_atom": 65, "magnetic_order_without_4f_moments": "none"}, "run_times": {"this_property": ["Our DFT code, r²SCAN single point with Bader charges (8 atoms, 486 k-points): 29 s on 4 vCPUs (AMD EPYC)."]}}